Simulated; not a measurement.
{"material": "amorphous Cu₆₈Ti₂₄N₈", "family": "amorphous metals", "design": {"base": "Cu", "second": "N", "second_percent": 8, "third": "Ti", "third_percent": 24, "fourth": null, "fourth_percent": 0}, "nominal_atomic_percent": {"Cu": 68.0, "N": 8.0, "Ti": 24.0}, "method": "One cell of this glass, which learned potentials quenched from the melt and DFT then relaxed. One cell's values scatter about the glass's. Where there is nitrogen, springs keep its atoms from pairing while a cell is hot, so a real melt might lose that nitrogen as gas. So fast a quench leaves more disorder than a real glass has, and the composition may really crystallise or unmix. VASP then calculated the cells in r²SCAN at one k-point, without spin. A cell counts as relaxed if no force is over 0.15 eV/Å. For the moduli, our DFT code relaxed the atoms of this cell further, to a tolerance of 0.01 eV/Å, in r²SCAN at one k-point, at VASP's volume and with spin treated as in VASP. No atom moved by more than 0.04 Å. Our DFT code then relaxed the atoms again under each of six strains, at ±1%. A cell gives no moduli if an atom then moves by over 0.15 Å. One k-point is coarse for a metal, so a finer mesh could move the moduli either way. The moduli are Voigt's averages, an upper bound. Neighbours are counted within the mean of their solid-angle shells (but within 0.4 Å of the sum of their covalent radii for a pair with N), and their means are over the atoms. The mean bond length averages each kind of bond's median. The formation energy is from the elements' crystals and molecules, whose runs had their own cutoff and k-meshes, with no correction.", "check_against_measurements": {"summary": "Against measurements on amorphous metals, this method's mean error, and its root-mean-square error in a change, were: density 3% high and 9% (31 cases); Young's modulus 9% low and 17% (58 cases, and 2 with no value). Over amorphous materials of all sorts, they were 1% high and 2% for 50 bond lengths, and 1% high and 13% for 53 coordination numbers. No formation energy or thermal conductivity was compared. Magnetisations were compared almost only for alloys rich in Fe, Co and Ni. The spins start parallel, so a dilute alloy can keep a moment here and really be no ferromagnet, as Co₄₅Y₅₅ did, with 0.12 T. Moduli for which DFT relaxed the atoms under strain, as here, weren't compared with measurements. In those that were, a learned potential proposed how the atoms shift, which relaxes them less fully, and so gives stiffer values. So this record's method is probably further below measured moduli, on average, than that comparison shows.", "properties": {"density": {"bar": "missed, with an error in a change of 9%, against a bar of 5.5% and 80% for predicting no change", "least_change_taken_as_resolved": "10%"}, "Young's modulus": {"bar": "unchecked", "least_change_taken_as_resolved": "22%"}}}, "caution": "Some of these results are doubtful; see the notes after them.", "atoms_in_the_cell": {"Cu": 68, "N": 8, "Ti": 24}, "density_g_per_cm3": 7.421, "youngs_modulus_gpa": 92.215, "mean_coordination": 11.62, "mean_bond_length_angstrom": 2.603, "formation_energy_ev_per_atom": -0.217, "bulk_modulus_gpa": 140.774, "shear_modulus_gpa": 33.151, "failures": [], "structure_from_the_learned_potential": {"cubic_cell_side_angstrom": 10.772, "positions_angstrom": {"Cu": [[1.016, 5.163, 8.502], [9.989, 9.341, 3.462], [9.909, 1.9, 3.387], [7.377, 5.194, 6.302], [7.519, 4.599, 8.7], [6.675, 8.271, 10.481], [3.23, 6.343, 9.922], [2.708, 8.315, 8.451], [5.341, 5.399, 7.963], [3.726, 1.675, 8.439], [8.387, 8.952, 5.289], [4.507, 7.652, 0.71], [0.415, 8.949, 8.606], [2.007, 1.357, 10.649], [9.306, 0.044, 1.391], [0.818, 7.07, 7.072], [8.973, 0.648, 5.544], [8.089, 6.273, 10.56], [2.133, 10.712, 8.61], [4.182, 9.359, 2.297], [8.442, 0.392, 7.867], [0.554, 0.402, 4.698], [9.753, 6.739, 8.74], [6.73, 9.392, 8.166], [0.892, 4.749, 5.959], [4.272, 2.95, 4.294], [9.626, 4.626, 7.28], [6.08, 0.984, 8.125], [0.006, 0.179, 7.258], [5.114, 2.519, 2.072], [2.265, 10.005, 6.156], [6.573, 10.52, 5.854], [5.682, 5.87, 10.236], [7.364, 7.008, 8.254], [4.987, 7.707, 8.659], [4.368, 9.579, 4.806], [5.57, 3.233, 9.106], [5.679, 3.211, 6.68], [9.025, 8.852, 7.628], [0.048, 8.946, 5.755], [7.661, 10.537, 10.189], [2.931, 0.789, 3.833], [6.63, 6.472, 1.687], [8.033, 2.706, 6.984], [6.422, 8.958, 3.543], [4.444, 9.773, 7.307], [3.227, 4.055, 8.903], [6.597, 3.896, 0.492], [2.436, 2.609, 2.146], [3.779, 0.654, 1.348], [6.872, 2.044, 4.818], [3.114, 3.579, 6.496], [1.444, 2.749, 4.463], [5.431, 0.576, 3.483], [3.027, 5.931, 7.451], [6.329, 10.248, 1.408], [8.18, 8.573, 1.725], [1.042, 0.445, 2.085], [9.283, 8.636, 10.248], [10.431, 2.47, 6.172], [1.913, 1.535, 6.534], [0.201, 8.909, 1.349], [3.854, 2.835, 0.04], [9.261, 6.828, 6.249], [7.956, 10.696, 3.499], [0.955, 7.184, 10.186], [10.632, 0.087, 10.027], [5.827, 1.437, 10.745]], "N": [[9.963, 2.432, 9.68], [6.384, 6.296, 4.805], [9.684, 5.717, 3.237], [10.467, 4.444, 0.915], [2.411, 7.206, 3.849], [4.523, 4.927, 3.611], [7.997, 3.208, 3.465], [2.339, 4.849, 2.02]], "Ti": [[4.808, 5.344, 5.601], [10.49, 2.358, 0.788], [8.039, 6.796, 3.846], [2.626, 5.188, 4.043], [2.154, 6.908, 1.85], [6.465, 4.54, 3.668], [9.77, 4.456, 9.868], [4.733, 10.08, 9.877], [1.948, 9.187, 3.547], [8.652, 4.424, 1.92], [2.254, 9.49, 0.21], [9.228, 4.236, 4.65], [4.281, 4.946, 1.628], [7.551, 1.894, 2.033], [4.402, 1.135, 5.961], [1.625, 4.516, 0.195], [6.028, 7.853, 6.049], [8.065, 2.18, 9.719], [4.627, 7.093, 3.526], [0.5, 4.46, 2.729], [10.102, 6.582, 1.346], [0.326, 6.832, 4.198], [3.005, 7.617, 5.76], [0.846, 2.509, 8.652]]}}, "structure_relaxed_by_dft": {"cubic_cell_side_angstrom": 10.769, "positions_angstrom": {"Cu": [[1.003, 5.165, 8.59], [9.972, 9.23, 3.476], [10.04, 1.888, 3.331], [7.372, 5.247, 6.343], [7.475, 4.612, 8.71], [6.642, 8.309, 10.455], [3.233, 6.266, 9.886], [2.71, 8.26, 8.525], [5.231, 5.32, 8.026], [3.648, 1.674, 8.436], [8.412, 9.074, 5.372], [4.466, 7.627, 0.684], [0.435, 8.886, 8.507], [1.985, 1.341, 10.637], [9.305, 0.003, 1.368], [0.781, 6.957, 7.031], [8.947, 0.83, 5.428], [8.089, 6.361, 10.631], [2.102, 10.66, 8.598], [4.224, 9.361, 2.273], [8.27, 0.442, 7.663], [0.511, 0.363, 4.718], [9.744, 6.772, 8.732], [6.647, 9.405, 8.129], [0.954, 4.679, 5.993], [4.296, 2.946, 4.236], [9.641, 4.709, 7.29], [5.968, 0.97, 8.085], [10.652, 0.186, 7.304], [5.196, 2.534, 2.003], [2.274, 10.064, 6.043], [6.553, 10.588, 5.792], [5.703, 5.888, 10.257], [7.34, 7.019, 8.263], [4.975, 7.655, 8.57], [4.394, 9.578, 4.759], [5.54, 3.195, 9.123], [5.693, 3.199, 6.716], [8.971, 8.941, 7.747], [0.097, 8.921, 5.797], [7.752, 10.501, 10.081], [2.943, 0.76, 3.788], [6.598, 6.506, 1.726], [8.061, 2.8, 6.923], [6.439, 8.967, 3.541], [4.367, 9.724, 7.266], [3.188, 4.018, 8.89], [6.707, 3.89, 0.428], [2.493, 2.632, 2.177], [3.795, 0.672, 1.344], [6.784, 2.132, 4.777], [3.157, 3.516, 6.474], [1.515, 2.68, 4.503], [5.449, 0.591, 3.431], [2.955, 5.868, 7.37], [6.394, 10.265, 1.366], [8.188, 8.525, 1.72], [1.062, 0.449, 2.076], [9.351, 8.606, 10.299], [10.444, 2.516, 6.211], [1.844, 1.507, 6.605], [0.245, 8.924, 1.362], [3.842, 2.795, 0.028], [9.203, 6.935, 6.283], [7.985, 10.685, 3.458], [0.96, 7.183, 10.212], [10.738, 10.708, 10.108], [5.885, 1.406, 10.716]], "N": [[9.929, 2.574, 9.687], [6.411, 6.309, 4.835], [9.702, 5.684, 3.279], [10.474, 4.422, 0.952], [2.409, 7.177, 3.869], [4.521, 4.969, 3.65], [7.968, 3.243, 3.511], [2.354, 4.797, 2.054]], "Ti": [[4.841, 5.335, 5.621], [10.437, 2.358, 0.774], [8.084, 6.837, 3.866], [2.628, 5.145, 4.085], [2.135, 6.871, 1.869], [6.489, 4.602, 3.648], [9.696, 4.533, 9.931], [4.69, 10.084, 9.838], [1.968, 9.143, 3.559], [8.66, 4.45, 1.951], [2.344, 9.429, 0.266], [9.208, 4.226, 4.674], [4.286, 4.899, 1.671], [7.646, 1.944, 2.055], [4.339, 1.144, 5.942], [1.644, 4.468, 0.231], [6.05, 7.879, 5.993], [8.072, 2.157, 9.551], [4.626, 7.115, 3.513], [0.519, 4.388, 2.792], [10.143, 6.572, 1.416], [0.313, 6.793, 4.239], [2.966, 7.656, 5.759], [0.799, 2.54, 8.687]]}}, "notes_on_the_results": {"known_limit": "A later test found that the cells of amorphous Cu₆₈Ti₂₄N₈ have partly unmixed. On average, Cu is 82% of the atoms in a cell's richer half and 54% in the other, where a random mix would give about 76% and 60%. The means over the cells may therefore depend on their size, and needn't be a uniform film's."}, "run_times": ["tight r²SCAN relaxation in our DFT code, 6 runs (100 atoms): 26 to 36 s each on 16 vCPUs (AMD EPYC, Intel Xeon).", "r²SCAN relaxations in our DFT code at a strain of each sign, 21 runs (100 atoms): 56 to 252 s each on 16 vCPUs (AMD EPYC, Intel Xeon)."]}